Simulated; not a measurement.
{"property": "migration barrier of a dopant or an impurity", "host": "InGaZnO4", "host_structure": "ordered crystalline", "guest": "Na", "defect": "interstitial Na", "charge": 1, "unpaired_electrons": 0, "choice_of_charge": "Only this charge was tried. It needn't be the stable one at a given Fermi level.", "definition": "The highest point of the lowest path that was found on which the guest can travel without end in at least one direction, counted from the defect's lowest form (a form is a relaxed local minimum), at a fixed charge and spin. As for diffusion in equilibrium, the path needn't pass through that form, though a guest that starts there has to get out of it first. The guest may take a host atom's site while that atom stays beside it (within 3.3 Å for the lowest form, unless the path has a lower one, and about 4.6 Å on the way, or 0.3 Å more in the larger cell). It leaves out the energy to form the defect, and any trapping at others.", "method": "Plane-wave PAW DFT in our DFT code, on the host's r²SCAN lattice, with the supercell fixed and all atoms free. Forms were relaxed from many starts and joined by climbing-image elastic bands, in r²SCAN at 420 eV, in 84 sites with one mean-value k-point. The search then went on from its low forms and hops in 252 sites with one mean-value k-point. In all it took 127 relaxations and 91 bands in r²SCAN. r²SCAN's barrier is from single points on the deciding structures, at 520 eV with 2×2×2 k-points. HSE06's adds to each of those the change from r²SCAN to HSE06 in the 84-site cell, where both relaxed the forms and the bands. HSE06 had no search of its own. The barrier has no spin polarisation. Single points at 420 eV, with the searches' k-points, then tested the lowest form and the highest saddle against r²SCAN's triplet and, if that lay under 2.5 eV above, against a start with opposite spins. Warnings about magnetism can come from those. A charged cell has a uniform background, and no correction, which would nearly cancel in a barrier. There is no zero-point, thermal, spin–orbit or added dispersion term.", "known_errors": "Against measured barriers of interstitials, r²SCAN missed 13 in covalent semiconductors, mostly silicon, by 0.11 eV on average (at worst 0.75 too low); 5 of H, Li and He in TiO₂, SnO₂ and In₂O₃ by 0.42 eV on average (at worst 1.15 too low); and 10 loosely measured ones, most in nitrides, by 0.43 eV on average (at worst 1.15 too low). HSE06 did about as well. None was of a halogen or in HfO₂, ZrO₂ or Al₂O₃, and a measured barrier can include trapping or be along a harder direction. The search can miss a lower form or path. A second one, with other random starts and twice the effort, moved 3 of 97 barriers by over 0.1 eV. VASP, on the same structures, came within 0.02 eV of 18 r²SCAN barriers of closed-shell defects in hosts with a gap, on average, and 0.11 at worst.", "migration_barrier_eV": {"r2SCAN": 0.79, "HSE06": 0.73}, "r2SCAN_barrier_is_for_travel": "along [0 1 0]", "directions": {"about": "These are r²SCAN's as relaxed, and those by extent count from form A. Directions and planes are in the conventional cell, and stand for their equivalents, which together may span more dimensions than one path does. All but the lowest had a lighter search, and so are upper bounds.", "r2SCAN_barriers_by_extent_of_travel_eV": {"along [0 1 0]": 0.8, "within the (0 0 1) plane": 1.23}}, "path": {"about": "Structures and energies here are r²SCAN's as relaxed, before the final single points, and energies count from form A. A letter stands for all of a form's copies by symmetry, and a hop may be taken either way. Up to five of the lowest forms are listed, with those on the path. Other atoms than those named may lie well off their sites.", "forms": {"A": {"r2SCAN_energy_eV": 0.0, "is": "Na between the sites. Nearest to the guest are 6 O at 2.12 to 2.32 Å, 2 Zn at 2.39 Å and 1 Ga at 2.45 Å."}, "B": {"r2SCAN_energy_eV": 0.06, "is": "Na between the sites. Nearest to the guest are 6 O at 2.20 Å, 4 Zn at 2.54 Å and at least 2 Ga at 2.55 Å."}, "C": {"r2SCAN_energy_eV": 0.1, "is": "Na between the sites. Nearest to the guest are 6 O at 2.10 to 2.37 Å, 1 Zn at 2.40 Å and 2 Ga at 2.47 Å."}, "D": {"r2SCAN_energy_eV": 0.48, "is": "Na between the sites. Nearest to the guest are 6 O at 2.15 Å, 4 Ga at 2.54 Å and at least 2 Zn at 2.55 Å."}, "E": {"r2SCAN_energy_eV": 0.49, "is": "Na on a site of Zn, with a displaced Zn atom 2.6 Å from it. Nearest to the guest are 5 O at 2.11 to 2.31 Å."}, "F": {"r2SCAN_energy_eV": 0.72, "is": "Na between the sites. Nearest to the guest are 3 O at 2.06 to 2.09 Å, 1 O at 2.35 Å, 1 In at 2.49 Å and 1 Zn at 2.57 Å."}}, "hops": [{"hop": 1, "between": ["C", "F"], "largest_moves": "Na by 1.4 Å", "r2SCAN_energies_along_it_eV": [0.1, 0.2, 0.51, 0.72, 0.72]}, {"hop": 2, "between": ["F", "F"], "largest_moves": "Na by 1.0 Å", "r2SCAN_energies_along_it_eV": [0.72, 0.76, 0.8, 0.76, 0.72], "is_the_highest": true}], "a_sequence_of_hops_that_repeats": [1, 2, 1], "at_the_highest_saddle": "Nearest to the guest are 4 O at 2.04 to 2.12 Å and 1 In at 2.43 Å.", "r2SCAN_top_of_the_lowest_path_found_that_passes_through_A_as_relaxed_eV": 1.04}, "r2SCAN_as_relaxed_by_sites_in_the_supercell_eV": {"84": 0.88, "252": 0.8, "84, for the larger cell's form and saddle": 0.88}, "structures": {"about": "The cells are the host's r²SCAN ones. The atoms are those within 4.5 Å of the guest, in Å from it, as r²SCAN relaxed them. The saddle needn't lie beside the lowest form.", "space_group": "P2/m (10)", "conventional_cell_ang": [[5.758, 0.0, 0.0], [0.0, 3.296, 0.0], [-2.003, 0.0, 8.598]], "supercell_ang": [[7.76, 9.887, -8.598], [7.76, -9.887, -8.598], [-9.513, 9.887, -8.598]], "lowest_form": ["Na 0.00 0.00 0.00", "O 0.89 -1.67 0.94", "O 0.89 1.67 0.94", "O -2.00 0.00 0.81", "O -1.04 1.61 -1.30", "O -1.04 -1.61 -1.30", "O 1.88 0.00 -1.36", "Zn 1.01 -1.83 -1.16", "Zn 1.01 1.83 -1.16", "Ga -2.12 0.00 -1.22", "In 1.92 0.00 2.06", "In -1.04 -1.70 2.05", "In -1.04 1.70 2.05", "O -0.06 0.00 3.07", "O -2.04 0.00 -3.26", "O 3.78 0.00 0.85", "O 1.04 -1.68 -3.33", "O 1.04 1.68 -3.33", "Ga 3.76 0.00 -1.09", "O -1.96 -3.29 0.84", "O -1.96 3.29 0.84", "Ga -1.96 -3.28 -1.10", "Ga -1.96 3.28 -1.10", "Ga 1.92 0.00 -3.58", "Zn -0.96 -1.64 -3.65", "Zn -0.96 1.64 -3.65", "O -3.93 0.00 -1.44", "O 2.00 -3.41 -1.43", "O 2.00 3.41 -1.43", "In 1.87 -3.31 1.95", "In 1.87 3.31 1.95", "In -3.91 0.00 1.95", "O 2.85 -1.67 2.99", "O 2.85 1.68 2.99"], "highest_saddle": ["Na 0.00 0.00 0.00", "O 0.12 0.00 2.03", "O -2.06 0.00 -0.11", "O 1.30 1.62 -0.46", "O 1.30 -1.62 -0.46", "In 0.51 0.00 -2.38", "Ga -1.85 0.00 1.83", "Zn 1.26 1.69 1.62", "Zn 1.26 -1.69 1.62", "O -0.74 1.65 -2.46", "O -0.74 -1.65 -2.46", "In -2.64 1.63 -1.38", "In -2.64 -1.63 -1.38", "In 0.30 3.27 -1.39", "In 0.30 -3.27 -1.39", "O -1.64 3.26 -0.28", "O -1.64 -3.26 -0.28", "O 2.53 0.00 -2.67", "O -2.63 1.71 1.95", "O -2.63 -1.71 1.95", "O 0.20 3.30 1.94", "O 0.20 -3.30 1.94", "In 3.22 1.66 -1.37", "In 3.22 -1.66 -1.37", "O 3.21 1.65 1.84", "O 3.21 -1.65 1.84", "Ga -1.66 3.31 1.67", "Ga -1.66 -3.31 1.67", "Ga 0.18 0.00 4.09", "O 4.15 0.00 -0.27", "O -1.70 0.00 3.84", "O 1.13 1.65 3.89", "O 1.13 -1.65 3.89", "O -3.56 0.00 -2.56", "Ga 4.14 0.00 1.66"]}, "warnings_in_any_run_including_those_set_aside": {"cutoff_below_recommended": "The cutoff of 420 eV is below the recommended 500 eV.", "barrier_in_doubt": "The path is highest at an end point, so it has no barrier, to the accuracy of force_tolerance.", "neb_end_point": "The last end point is at least 0.640 eV higher than another geometry on the same side of the energy maximum, so the barrier from this end point is underestimated.", "lost_moment": "An atom or the cell lost its initial magnetic moment."}, "run_times": ["a first look at one charge, with several r²SCAN relaxations side by side, in our DFT code (85 atoms): 125 s on 16 vCPUs (AMD EPYC).", "a stretch of the search, which is many r²SCAN relaxations and elastic bands, in our DFT code, 4 runs (85 to 253 atoms): 1,074 to 6,415 s each on 16 vCPUs (AMD EPYC).", "r²SCAN single point, in our DFT code, 2 runs (85 atoms): 19 s each on 16 vCPUs (AMD EPYC).", "r²SCAN single point, at the higher cutoff and on the finer mesh, in our DFT code, 5 runs (253 atoms): 299 to 379 s each on 16 vCPUs (AMD EPYC).", "relaxations in r²SCAN and then in HSE06, in our DFT code, 3 runs (85 atoms): 81 to 91 s each on 16 vCPUs (AMD EPYC).", "elastic bands in r²SCAN and then in HSE06, with their ends' relaxations, in our DFT code, 2 runs (85 atoms): 267 to 273 s each on 16 vCPUs (AMD EPYC).", "HSE06 single point, in our DFT code (85 atoms): 64 s on 16 vCPUs (AMD EPYC).", "r²SCAN single points that test a closed shell against spin-polarised states, in our DFT code, 3 runs (85 to 253 atoms): 47 to 606 s each on 16 vCPUs (AMD EPYC)."]}